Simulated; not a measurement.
{"formula": "NaSr2CrF8", "space_group": "P2_1/c", "property": "a calculation that gave no result", "of": {"calculation": "magnetocrystalline anisotropy", "settings": {"functional": "r2SCAN", "self-consistent": false}}, "method": {"name": "magnetocrystalline anisotropy, for the crystal as relaxed in r²SCAN+U (U = 1 eV on Cr)", "program": "dft"}, "notes": ["The remaining notes are on the crystal's structure and ground state.", "In our tests on five chlorides and bromides, the gap in r²SCAN with a U was up to 1.5 eV too narrow. We have tested no fluoride, whose gap may be several eV too narrow.", "r²SCAN+U can choose the wrong magnetic order, or give one to a crystal that really has none."], "caution": "The crystal's structure or ground state is in some doubt; see the notes after the results.", "structure": {"cell": {"a": 7.721, "b": 6.271, "c": 14.796, "beta": 112.21}, "sites": [["Na", "4e", 0.1392, 0.168, 0.4403], ["Sr", "4e", 0.0983, 0.2197, 0.1977], ["Sr", "4e", 0.4158, 0.6517, 0.356], ["Cr", "4e", 0.3059, 0.7195, 0.0975], ["F", "4e", 0.0807, 0.6951, 0.9844], ["F", "4e", 0.1449, 0.0582, 0.8449], ["F", "4e", 0.1735, 0.6224, 0.1778], ["F", "4e", 0.1861, 0.5578, 0.8271], ["F", "4e", 0.2529, 0.0134, 0.1098], ["F", "4e", 0.3547, 0.0709, 0.5828], ["F", "4e", 0.4534, 0.6874, 0.5282], ["F", "4e", 0.4719, 0.2375, 0.784]], "relaxed_in": "r²SCAN+U (U = 1 eV on Cr)", "starting_structure": "a measured one from the Crystallography Open Database"}, "ground_state": {"method": "r²SCAN+U", "program": "dft", "energy_above_hull_meV_per_atom": 0, "magnetic_order": "ferromagnetic", "kind_of_order_is_decided_in_this_method": false}, "notes_on_the_results": {"notes": ["The anisotropy is not settled, since the spins' response to spin–orbit coupling comes out unstable. An unstable response may be the method's fault, or the calculated collinear order may be no minimum.", "The remaining notes are on the crystal's structure and ground state.", "The magnetic order is undecided, since the lowest states are too close to rank with confidence.", "The gap depends on the order: in r²SCAN+U and on the same k-points, another state, with opposed spins and no net moment, has a gap that is 0.07 eV wider."]}, "run_times": {"this_calculation": ["r²SCAN single point with force-theorem magnetic anisotropy, stopped by an error, 3 runs (48 atoms, 18 k-points, spin-polarised): 2.0 to 3.1 min each on 16 vCPUs (AMD EPYC), summing to 7.7 min."]}}